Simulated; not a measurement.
{"title": "First ligand exchange, on hydroxylated monoclinic ZrO₂(-111), with 2.3 terminal OH, 2.3 bridging OH and 2.3 H₂O per nm²: SiH₂Cl₂ binds at O–H and loses Cl as HCl", "sort": "first ligand exchange", "process": "Steps of this sort occur in a precursor's half-cycle of atomic layer deposition. These molecules and this surface are one of many combinations that were calculated for comparison, and need not be a working process.", "equation": "O–H* + SiH₂Cl₂ → O–SiH₂Cl* + HCl", "notation": "A star marks what is bound to the surface.", "surface": "hydroxylated monoclinic ZrO₂(-111), with 2.3 terminal OH, 2.3 bridging OH and 2.3 H₂O per nm²", "molecules": ["SiH₂Cl₂, dichlorosilane (DCS)", "HCl, hydrogen chloride"], "series": [{"series": "on several surfaces: SiH₂Cl₂ binds at X–H and loses Cl as HCl", "what_changes": "the surface", "here": "hydroxylated monoclinic ZrO₂(-111), with 2.3 terminal OH, 2.3 bridging OH and 2.3 H₂O per nm²"}, {"series": "on hydroxylated monoclinic ZrO₂(-111), with 2.3 terminal OH, 2.3 bridging OH and 2.3 H₂O per nm²: SiH₂L₂ binds at O–H and loses L as HL", "what_changes": "the ligand L", "here": "Cl"}, {"series": "on hydroxylated monoclinic ZrO₂(-111), with 2.3 terminal OH, 2.3 bridging OH and 2.3 H₂O per nm²: a precursor of Si binds at O–H and loses Cl as HCl", "what_changes": "the rest of the precursor", "here": "SiH₂Cl₂"}], "method": {"slab": "The slab was cut from the bulk crystal, with 3 trilayers, of which the lowest is held. Water was partly split on it, at places that were sought with the learned potential PET-MAD and ranked in r²SCAN+rVV10. Its back has the same ending, which is held too. The cell has r²SCAN+rVV10's own lattice constants. For this record DFT relaxed all but the 54 held atoms of the slab's 144 (Zr₃₆H₂₄O₈₄), in a periodic cell of 11.97 by 12.18 Å at 114° (1.33 nm²) that is 27.5 Å high. Any DFT that went into making the slab beforehand, as for its lattice constants, was done in our DFT code, another plane-wave PAW code.", "dft": "Plane-wave PAW DFT in VASP 6.6.1, with a cutoff of 500 eV, the Γ point alone, Gaussian smearing of 0.01 eV and a dipole correction. Each gas is one molecule in a box, at the same cutoff. The PAW datasets are VASP's Cl_h, H_GW, O_GW_new, Si and Zr_sv_GW, whose projectors are applied in real space on slabs. Structures were converged on r²SCAN+rVV10's own forces, to 0.03 eV/Å unless a doubt says otherwise, by our optimiser, in which a learned potential only chooses the next point. Each energy is then a single point from a fresh start, with its total moment held at a whole number. Where a closed shell on a slab had orbitals that polarise easily, or a narrow gap, a start with opposed moments was tried too, and a triplet if that won, if the gap was narrow or, in r²SCAN+rVV10, if one atom had filled and empty levels close together. A molecule with a small gap was tried at other total moments. Other methods began from r²SCAN+rVV10's moments, and on a slab kept an open shell's total. The lowest state is given, and that search can miss a lower one. The values in HSE06-D3(BJ), rev-vdW-DF2 and RPBE are such single points on r²SCAN+rVV10's structures, and not those methods' own minima or saddles. RPBE has no dispersion term, so can put a state that dispersion binds, as it does a large adsorbed molecule, far too high. Short launches in RPBE start each run, seed its spins, and print the charges of r²SCAN+rVV10's orbitals, which they then hold still. Their energies and forces, of which VASP can warn, aren't used.", "search": "Paths were searched with the potential PET-MAD (PET-MAD-S 1.6, learned from r²SCAN without spin), with D3(BJ) added. From 20 choices of reacting atoms it relaxed 224 poses with the bonds half made, tried to climb from 44 of them to saddles, and drove the bonds from 20 other starts, and found 17 paths, repeats included. The choices were of these sorts: at an OH₂ bonded to one Zr, with that group's own hydrogen; at an OH bonded to one Zr, with that group's own hydrogen; at an OH bonded to two Zr, with that group's own hydrogen; at an OH₂ bonded to one Zr, with the proton of a neighbour, an OH bonded to one Zr; at an OH bonded to two Zr, with the proton of a neighbour, an OH bonded to one Zr; at an OH bonded to one Zr, with the proton of a neighbour, an OH₂ bonded to one Zr; at an OH bonded to one Zr, with the proton of a neighbour, an OH bonded to two Zr. A second learned potential made 179 further searches for saddles and relaxed 200 poses of the adsorbed gas. 10 of the lowest paths were then tried in DFT. The record gives one that runs downhill from the gas if there is one, and otherwise the lowest, preferring those without side reactions. Each saddle has a negative curvature in DFT, and was followed down on both sides. A lower path, or another reaction altogether, may exist. Any barrier between the gas and the path's start wasn't searched for in DFT.", "zero_point_terms": "They are harmonic, from the vibrations of 8 atoms at and around the reacting bonds, with all the others held. Each is for r²SCAN+rVV10's own states, and needn't suit a method whose value is between others. DFT's are from central differences of 0.03 Å, which soften the turning of an X–H, so that a free H₂'s or HF's reads up to about 200i cm⁻¹. "}, "known_errors": ["This sort of step missed our check against measurements. Against 4 measured apparent activation energies, of silanes with silica's OH and of water with Al–CH₃, with zero-point terms added, r²SCAN+rVV10 was off by 0.27 eV on average (31% of their mean size), and too low in 2. On the same structures the error was 0.26 eV (30%) in HSE06-D3(BJ), 0.28 eV (33%) in rev-vdW-DF2, 0.48 eV (56%) in RPBE. Of 5 differences over 0.3 eV between those cases, r²SCAN+rVV10 had the right sign in 3, and was off by 0.45 eV (55%) on average. One reference was measured in supercritical CO₂, and one is our slope through two measured rates. No barrier of a metal precursor, or on a nitride, was checked. As a rough test of energies, one molecule's ligand exchanges in r²SCAN+rVV10 released this share of a whole cycle's measured heat, which includes the film's condensation: 72% for Al₂O₃. These checks, and any counts of repeated searches, are from calculations in our DFT code, another code. On our DFT code's structures for 81 cases, VASP's barriers and energies differed from that code's by a mean 0.016 eV in r²SCAN+rVV10 (1.4% of their mean size), by 0.009 eV or less in HSE06-D3(BJ) and RPBE (under 1%), and by 0.031 eV in rev-vdW-DF2 (3%). In the 38 quickest of 64 cases that were repeated whole, r²SCAN+rVV10's values differed by a median 0.013 eV (1%). But three of those searches ended with another path or site, and had values up to fourfold, or 1.5 eV, apart.", "In 97 random steps of this kind, searched with one potential, a second search with twice the tries found a path more than 0.1 eV lower, or one with no barrier, in 16, where barriers averaged 0.9 eV. Three slower ones hadn't ended, and neither search can find a mechanism that wasn't among its routes.", "In our DFT code, a finer k-mesh moved barriers and reaction energies by under 0.01 eV on average (under 1%), and by 0.17 eV at most.", "Energies are electronic ones, extrapolated to no smearing, with no zero-point, thermal or entropy terms and no spin–orbit coupling. They hold for this slab and coverage, and the slab's size wasn't varied for this case."], "doubts": ["Some of these results are doubtful; see the notes after them."], "reacting_bonds": {"site_and_mechanism": "at an OH bonded to one Zr, with that group's own hydrogen", "bonds_to_form": ["H143–Cl149", "Si145–O132"], "bonds_to_break": ["O132–H143", "Si145–Cl149"]}, "outcome": "Two saddles were found on the path. The path's largest rise is from intermediate 1 to the products apart.", "values": [{"quantity": "barrier", "definition": "The energy of saddle 2 less that of intermediate 1. It's the path's largest rise from a minimum to a later saddle.", "eV": null}, {"quantity": "saddle's energy from the gas", "definition": "The energy of saddle 1 less that of the reactants apart. It's negative where the saddle lies below the gas's level.", "eV": {"r²SCAN+rVV10": -0.53, "HSE06-D3(BJ)": -0.64, "rev-vdW-DF2": -0.37, "RPBE": 0.66}, "agreement": "The slab's 3 methods with dispersion agree on the sign, and span 0.27 eV, or 51% of r²SCAN+rVV10's value. RPBE, without dispersion, has the opposite sign to r²SCAN+rVV10.", "zero_point_term_to_add_eV": {"r²SCAN+rVV10": 0.05}}, {"quantity": "reverse barrier, out of an earlier well", "definition": "The energy of saddle 1 less that of intermediate 1. It's the largest such rise on the way back from the path's end. Intermediate 1 comes before the step's own change is complete, and from the path's end back to it the largest rise is only 0.22 eV in r²SCAN+rVV10.", "eV": {"r²SCAN+rVV10": 0.8, "HSE06-D3(BJ)": 0.82, "RPBE": 0.66}, "zero_point_term_to_add_eV": {"r²SCAN+rVV10": 0.02}}, {"quantity": "largest rise", "definition": "Each method's own largest rise from one state to a later one, between the reactants and the products, among the states that it calculated. In r²SCAN+rVV10 it's from intermediate 1 to the products apart.", "eV": null}, {"quantity": "adsorption energy", "definition": "The energy of the path's start less that of the reactants apart. It's negative where the gas binds. In that state O132–Si145 formed already, though none of the step's bonds has parted. Only places near the reacting sites were searched.", "eV": null}, {"quantity": "reaction energy", "definition": "The energy of the products apart less that of the reactants apart. It's negative where the step releases energy. The surface after was relaxed from this path's end, and may not be in its lowest form.", "eV": {"r²SCAN+rVV10": -0.5, "HSE06-D3(BJ)": -0.61, "rev-vdW-DF2": -0.41, "RPBE": 0.12}, "agreement": "The slab's 3 methods with dispersion agree on the sign, and span 0.20 eV, or 40% of r²SCAN+rVV10's value. RPBE, without dispersion, has the opposite sign to r²SCAN+rVV10.", "zero_point_term_to_add_eV": {"r²SCAN+rVV10": -0.1}}, {"quantity": "reaction energy to the lowest product found", "definition": "The same equation's energy, to the lowest product of a separate search over sites and conformers, which a learned potential proposed and DFT relaxed. No path to that product was calculated. This case's series take this value. Its route or site, before it relaxed: at an OH bonded to one Zr, with that group's own hydrogen. In it O132 is bonded to Si145 and Zr104; Si145 is bonded to H146, H147, O132 and Cl149.", "eV": {"r²SCAN+rVV10": -0.63, "HSE06-D3(BJ)": -0.74, "rev-vdW-DF2": -0.53, "RPBE": 0.1}, "agreement": "The slab's 3 methods with dispersion agree on the sign, and span 0.21 eV, or 33% of r²SCAN+rVV10's value. RPBE, without dispersion, has the opposite sign to r²SCAN+rVV10."}, {"quantity": "reaction energy before anything leaves", "definition": "The energy of the path's end less that of the reactants apart.", "eV": {"r²SCAN+rVV10": -0.8, "HSE06-D3(BJ)": -0.91, "rev-vdW-DF2": -0.66, "RPBE": 0.32}, "agreement": "The slab's 3 methods with dispersion agree on the sign, and span 0.25 eV, or 31% of r²SCAN+rVV10's value. RPBE, without dispersion, has the opposite sign to r²SCAN+rVV10.", "zero_point_term_to_add_eV": {"r²SCAN+rVV10": -0.04}}, {"quantity": "desorption energy of what leaves", "definition": "The energy of the products apart less that of the path's end. It includes the surface's relaxation afterwards, and no barrier to it was searched for.", "eV": {"r²SCAN+rVV10": 0.31, "HSE06-D3(BJ)": 0.31, "rev-vdW-DF2": 0.24, "RPBE": -0.2}, "agreement": "The slab's 3 methods with dispersion agree on the sign, and span 0.07 eV, or 23% of r²SCAN+rVV10's value. RPBE, without dispersion, has the opposite sign to r²SCAN+rVV10.", "zero_point_term_to_add_eV": {"r²SCAN+rVV10": -0.06}}], "rate_constants": {"about": "log₁₀ of rates in s⁻¹ over one saddle at one site, by harmonic transition-state theory. Each takes its method's energies, and r²SCAN+rVV10's quantum vibrations of the atoms that the zero-point terms cover, with those under 50 cm⁻¹ raised to that. The spread is that of the methods with dispersion. It isn't the whole error, since tunnelling, other paths, anharmonic motion and the other atoms' entropy are left out. None is given where a barrier is too low for the theory, or from a molecule that the method binds by under 3kT. They haven't been checked against measurements, and aren't rates of growth or etching.", "tables": [{"of": "From the gas over saddle 1. It's for a free site and an ideal gas at 1 Torr, and holds while adsorbed molecules mostly desorb again. None is given where they would mostly fill the site.", "rates": [{"celsius": 100, "log10_per_second": {"r²SCAN+rVV10": null, "HSE06-D3(BJ)": null, "rev-vdW-DF2": 4.4, "RPBE": -9.5}}, {"celsius": 200, "log10_per_second": {"r²SCAN+rVV10": null, "HSE06-D3(BJ)": null, "rev-vdW-DF2": 3.5, "RPBE": -7.4}}, {"celsius": 300, "log10_per_second": {"r²SCAN+rVV10": 4.4, "HSE06-D3(BJ)": null, "rev-vdW-DF2": 3.0, "RPBE": -6.0}}, {"celsius": 400, "log10_per_second": {"r²SCAN+rVV10": 3.9, "HSE06-D3(BJ)": null, "rev-vdW-DF2": 2.7, "RPBE": -5.0}}]}, {"of": "Backwards from intermediate 1 over saddle 1.", "rates": [{"celsius": 100, "log10_per_second": {"r²SCAN+rVV10": 1.5, "HSE06-D3(BJ)": 1.2, "rev-vdW-DF2": 2.4, "RPBE": null}, "spread_in_decades": 1.2}, {"celsius": 200, "log10_per_second": {"r²SCAN+rVV10": 3.8, "HSE06-D3(BJ)": 3.6, "rev-vdW-DF2": 4.6, "RPBE": null}, "spread_in_decades": 1.0}, {"celsius": 300, "log10_per_second": {"r²SCAN+rVV10": 5.4, "HSE06-D3(BJ)": 5.2, "rev-vdW-DF2": 6.0, "RPBE": null}, "spread_in_decades": 0.8}, {"celsius": 400, "log10_per_second": {"r²SCAN+rVV10": 6.5, "HSE06-D3(BJ)": 6.3, "rev-vdW-DF2": 7.0, "RPBE": null}, "spread_in_decades": 0.7}]}]}, "notes": ["The first search's path had its top at -0.53 eV from the reactants apart in r²SCAN+rVV10, and a saddle at which none of the step's bonds was clearly changing. So the search was repeated from another seed. That gave a path whose saddles and end reach -0.34 eV, and whose last energy, with any further reactions, is -0.32 eV. It was less sound or not clearly better, so this record gives the first. The first's last energy is -0.49 eV.", "HSE06-D3(BJ)'s exact exchange is on VASP's coarser grid (PRECFOCK = Fast). "], "states": {"about": "All of these are r²SCAN+rVV10's, unless a key names another method. An atom's number is its place in the cell, and a bonded neighbour is any atom within about 1.3 times the sum of the covalent radii, which at a saddle can be a mere contact. Energies count from the surface before the step, with any arriving gas far away. An imaginary wavenumber is from DFT's curvature along a direction that the optimiser's model gave, so its size is roughly a lower limit. A slab's gap and edges are those of the whole thin slab at its k-points, surface states and underside included, so they aren't the material's own. Where a molecule has no bound empty level, its LUMO is a state of its box. The dipole is the whole cell's, and is positive where its positive end is on top. Bader's charges are from VASP's smooth valence density, in basins that critic2 found, and in tests lay up to 0.23 e from those of our DFT code (about 6% of Si's, and 10% of H's). ", "in_order": [{"state": "the surface before the step", "is": "a minimum", "lengths_Å": {"O132–H143": 0.96}, "stiff_vibrations_per_cm": [3794], "bonded_neighbours_Å": {"O132": "H143 0.96, Zr104 2.11", "H143": "O132 0.96"}, "bader_charges_e": {"O132": -1.32, "H143": 0.62}, "gap_eV": {"r²SCAN+rVV10": 4.48, "HSE06-D3(BJ)": 5.58}, "band_edges_from_the_vacuum_eV": {"r²SCAN+rVV10": {"highest_filled": -6.65, "lowest_empty": -2.17}, "HSE06-D3(BJ)": {"highest_filled": -7.37, "lowest_empty": -1.79}}, "dipole_e_Å": -0.01}, {"state": "the arriving gas", "is": "a molecule of SiH₂Cl₂", "lengths_Å": {"Si145–Cl149": 2.04}, "stiff_vibrations_per_cm": [2263, 2276], "bonded_neighbours_Å": {"Si145": "H146 1.47, H147 1.47, Cl148 2.04, Cl149 2.04", "Cl149": "Si145 2.04"}, "bader_charges_e": {"Si145": 2.75}, "homo_lumo_gap_eV": {"r²SCAN+rVV10": 7.39, "HSE06-D3(BJ)": 8.03}}, {"state": "the path's start", "is": "a minimum", "lengths_Å": {"H143–Cl149": 2.59, "Si145–O132": 1.81, "O132–H143": 0.97, "Si145–Cl149": 2.16}, "stiff_vibrations_per_cm": [2103, 2247, 3662], "bonded_neighbours_Å": {"O132": "H143 0.97, Si145 1.81, Zr104 2.36", "H143": "O132 0.97", "Si145": "H146 1.47, H147 1.49, O132 1.81, Cl149 2.16, Cl148 2.22", "Cl149": "Si145 2.16, Zr116 3.03"}, "bader_charges_e": {"O132": -1.46, "H143": 0.65, "Si145": 2.8, "Cl149": -0.74, "sum over the atoms from the gas": 0.03}, "gap_eV": {"r²SCAN+rVV10": 4.44, "HSE06-D3(BJ)": 5.54}, "dipole_e_Å": -0.45, "other_bonds_since_the_reactants": "Zr116–Cl149 formed"}, {"state": "saddle 1", "is": "a saddle", "energy_eV": -0.53, "lengths_Å": {"H143–Cl149": 2.35, "Si145–O132": 1.72, "O132–H143": 0.98, "Si145–Cl149": 2.58}, "angles_deg": {"O132–H143–Cl149": 108, "Si145–Cl149–H143": 53, "H143–O132–Si145": 108, "Cl149–Si145–O132": 79}, "stiff_vibrations_per_cm": [2143, 2280, 3552], "bonded_neighbours_Å": {"O132": "H143 0.98, Si145 1.72, Zr104 2.52", "H143": "O132 0.98", "Si145": "H146 1.47, H147 1.49, O132 1.72, Cl148 2.11, Cl149 2.58", "Cl149": "Si145 2.58, Zr116 2.72"}, "bader_charges_e": {"O132": -1.49, "H143": 0.67, "Si145": 2.78, "Cl149": -0.71}, "gap_eV": {"r²SCAN+rVV10": 4.43, "HSE06-D3(BJ)": 5.52}, "dipole_e_Å": -0.23, "other_bonds_since_the_reactants": "Zr116–Cl149 formed"}, {"state": "intermediate 1", "is": "a minimum", "energy_eV": -1.33, "lengths_Å": {"H143–Cl149": 1.9, "Si145–O132": 1.66, "O132–H143": 1.02, "Si145–Cl149": 3.86}, "stiff_vibrations_per_cm": [2275, 2294, 2738], "bonded_neighbours_Å": {"O132": "H143 1.02, Si145 1.66, Zr104 2.49", "H143": "O132 1.02", "Si145": "H147 1.47, H146 1.47, O132 1.66, Cl148 2.05", "Cl149": "Zr116 2.63"}, "bader_charges_e": {"O132": -1.51, "H143": 0.67, "Si145": 2.83, "Cl149": -0.71}, "gap_eV": {"r²SCAN+rVV10": 4.43, "HSE06-D3(BJ)": 5.53}, "dipole_e_Å": -0.05, "other_bonds_since_the_reactants": "Zr116–Cl149 formed"}, {"state": "saddle 2", "is": "a saddle", "energy_eV": -0.58, "lengths_Å": {"H143–Cl149": 1.29, "Si145–O132": 1.6, "O132–H143": 2.49, "Si145–Cl149": 3.88}, "angles_deg": {"O132–H143–Cl149": 147, "Si145–Cl149–H143": 9, "H143–O132–Si145": 76, "Cl149–Si145–O132": 69}, "imaginary_wavenumber_per_cm": 233, "stiff_vibrations_per_cm": [2187, 2232, 2784], "bonded_neighbours_Å": {"O132": "Si145 1.60, Zr104 2.19", "H143": "Cl149 1.29", "Si145": "H147 1.48, H146 1.49, O132 1.60, Cl148 2.07", "Cl149": "H143 1.29, Zr116 3.02"}, "bader_charges_e": {"O132": -1.53, "H143": 0.35, "Si145": 2.85, "Cl149": -0.34}, "gap_eV": {"r²SCAN+rVV10": 4.45, "HSE06-D3(BJ)": 5.55}, "dipole_e_Å": -0.02, "other_bonds_since_the_reactants": "Zr116–Cl149 formed"}, {"state": "the path's end", "is": "a minimum", "energy_eV": -0.8, "lengths_Å": {"H143–Cl149": 1.28, "Si145–O132": 1.6, "O132–H143": 4.06, "Si145–Cl149": 3.42}, "stiff_vibrations_per_cm": [2235, 2259, 2911], "bonded_neighbours_Å": {"O132": "Si145 1.60, Zr104 2.14", "H143": "Cl149 1.28", "Si145": "H146 1.47, H147 1.48, O132 1.60, Cl148 2.09", "Cl149": "H143 1.28, Zr116 2.98"}, "bader_charges_e": {"O132": -1.52, "H143": 0.3, "Si145": 2.85, "Cl149": -0.27}, "gap_eV": {"r²SCAN+rVV10": 4.47, "HSE06-D3(BJ)": 5.57}, "dipole_e_Å": -0.01, "other_bonds_since_the_reactants": "Zr116–Cl149 formed"}, {"state": "the surface after the step", "is": "a minimum", "lengths_Å": {"Si145–O132": 1.6}, "stiff_vibrations_per_cm": [2204, 2237], "bonded_neighbours_Å": {"O132": "Si145 1.60, Zr104 2.14", "Si145": "H147 1.48, H146 1.48, O132 1.60, Cl148 2.08"}, "bader_charges_e": {"O132": -1.52, "Si145": 2.85}, "gap_eV": {"r²SCAN+rVV10": 4.46, "HSE06-D3(BJ)": 5.56}, "band_edges_from_the_vacuum_eV": {"r²SCAN+rVV10": {"highest_filled": -6.81, "lowest_empty": -2.35}, "HSE06-D3(BJ)": {"highest_filled": -7.54, "lowest_empty": -1.98}}, "dipole_e_Å": -0.13}, {"state": "the leaving gas", "is": "a molecule of HCl", "lengths_Å": {"H143–Cl149": 1.28}, "stiff_vibrations_per_cm": [2972], "bonded_neighbours_Å": {"H143": "Cl149 1.28", "Cl149": "H143 1.28"}, "bader_charges_e": {"H143": 0.3, "Cl149": -0.3}, "homo_lumo_gap_eV": {"r²SCAN+rVV10": 7.8, "HSE06-D3(BJ)": 8.31}}]}, "structures": {"about": "Positions in Å of the reacting groups and the atoms that hold them, with the vacuum along +z. The slab is periodic in its plane, so two bonded atoms may be printed a cell apart. The minima and saddles are r²SCAN+rVV10's.", "the path's start": "Zr104 7.70 2.08 14.79; Zr116 10.72 3.61 15.26; O132 7.76 3.00 16.97; H143 8.03 3.93 17.05; Si145 8.44 1.96 18.29; H146 7.51 2.45 19.31; H147 8.03 0.80 17.44; Cl148 9.42 0.52 19.66; Cl149 10.21 3.19 18.22", "saddle 1": "Zr104 7.71 2.06 14.79; Zr116 10.71 3.63 15.33; O132 7.82 3.01 17.12; H143 8.23 3.89 17.05; Si145 8.34 2.30 18.60; H146 7.98 3.25 19.66; H147 7.32 1.21 18.48; Cl148 9.80 1.05 19.47; Cl149 10.37 3.77 18.03", "saddle 2": "Zr104 7.70 2.06 14.91; Zr116 10.72 3.60 15.23; O132 7.56 2.37 17.08; H143 9.44 3.45 18.30; Si145 7.53 1.68 18.53; H146 8.51 2.31 19.45; H147 6.18 1.74 19.14; Cl148 8.04 -0.32 18.51; Cl149 10.56 4.09 18.21", "the path's end": "Zr104 7.70 2.05 14.90; Zr116 10.71 3.59 15.23; O132 7.54 2.27 17.02; H143 11.09 3.30 18.68; Si145 8.12 1.79 18.43; H146 9.56 1.47 18.44; H147 7.78 2.75 19.51; Cl148 7.20 0.01 19.01; Cl149 10.47 4.27 18.12"}, "notes_on_the_results": {"doubts": ["Off the path, the search met a minimum at -1.77 eV in r²SCAN+rVV10, in which bonds have already changed (Zr115–Cl148 and O125–Si145 formed, and Si145–Cl148 parted). So there may be an easier way, and no value counts from it.", "At saddle 2 none of the step's own bonds is clearly forming or breaking: each is either well beyond a bond's length or little changed by the unstable mode, in which H143 moves most. So it's either a very loose saddle or that of another motion on the way, such as a group's turning. Values that rest on it are this path's, and a better path may lie lower.", "The barrier counts from a well 0.60 eV below the whole adsorbed gas, in which a ligand has passed to the surface (Zr116–Cl149 formed). It isn't that of a direct exchange."]}, "run_times": ["search for the step's paths with the learned potential PET-MAD and D3(BJ), 2 runs (149 atoms): 11,158 to 13,878 s each on 16 vCPUs (AMD EPYC).", "first guesses at the step's saddles with the learned potential PET-MAD and D3(BJ), 2 runs (149 atoms): 544 to 669 s each on 16 vCPUs (AMD EPYC).", "searches for saddles and their ends with a learned potential, and not DFT, 6 runs (149 atoms): 35 to 564 s each on one shared H100.", "turning groups about their bonds, with no energies, 2 runs: 3 s each on 4 vCPUs (AMD EPYC, Intel Xeon).", "relaxations with a learned potential, and not DFT, 3 runs (147 to 149 atoms): 27 to 46 s each on one shared H100.", "checks of the proposed structures with the learned potential PET-MAD and D3(BJ), 3 runs (149 atoms): 49 to 480 s each on 8 vCPUs (AMD EPYC, Intel Xeon).", "r²SCAN+rVV10 relaxation in VASP, with the learned potential PET-MAD choosing the steps, 14 runs (144 to 149 atoms): 466 to 1,339 s each on 32 vCPUs (AMD EPYC, Intel Xeon).", "r²SCAN+rVV10 single point in VASP, after a rough start in RPBE, 25 runs (144 to 149 atoms): 387 to 678 s each on 32 vCPUs (AMD EPYC, Intel Xeon).", "r²SCAN+rVV10 relaxation of a molecule in VASP, with the learned potential PET-MAD choosing the steps, 3 runs (2 to 5 atoms): 43 to 144 s each on 8 vCPUs (AMD EPYC).", "r²SCAN+rVV10 single point of a molecule in VASP, after a rough start in RPBE, 3 runs (2 to 5 atoms): 74 to 125 s each on 8 vCPUs (AMD EPYC).", "r²SCAN+rVV10 search for saddles and their ends in VASP, with the learned potential PET-MAD choosing the steps, 5 runs (149 atoms): 5,484 to 46,988 s each on 32 vCPUs (AMD EPYC, Intel Xeon).", "search for the lowest product with the learned potential PET-MAD and D3(BJ) (149 atoms): 902 s on 16 vCPUs (AMD EPYC).", "relaxations with the learned potential PET-MAD and D3(BJ) (147 atoms): 83 s on 16 vCPUs (AMD EPYC).", "rev-vdW-DF2 single point in VASP, after a rough start in RPBE, 16 runs (144 to 149 atoms): 282 to 708 s each on 16 vCPUs (AMD EPYC, Intel Xeon).", "RPBE single point in VASP, after a rough start in RPBE, 16 runs (144 to 149 atoms): 188 to 1,043 s each on 16 vCPUs (AMD EPYC, Intel Xeon).", "HSE06-D3(BJ) single point in VASP, after a rough start in RPBE, 16 runs (144 to 149 atoms): 1,101 to 1,976 s each on 32 vCPUs (AMD EPYC, Intel Xeon).", "rev-vdW-DF2 single point of a molecule in VASP, after a rough start in RPBE, 3 runs (2 to 5 atoms): 31 to 38 s each on 8 vCPUs (AMD EPYC, Intel Xeon).", "RPBE single point of a molecule in VASP, after a rough start in RPBE, 3 runs (2 to 5 atoms): 14 to 23 s each on 8 vCPUs (AMD EPYC, Intel Xeon).", "HSE06-D3(BJ) single point of a molecule in VASP, after a rough start in RPBE, 3 runs (2 to 5 atoms): 22 to 33 s each on 8 vCPUs (AMD EPYC, Intel Xeon).", "r²SCAN+rVV10 force constants by finite differences in VASP, 16 runs (144 to 149 atoms): 2,560 to 10,103 s each on 32 vCPUs (AMD EPYC, Intel Xeon).", "r²SCAN+rVV10 force constants by finite differences in VASP, 3 runs (2 to 5 atoms): 201 to 984 s each on 8 vCPUs (AMD EPYC, Intel Xeon)."]}